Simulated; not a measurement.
{"formula": "Ca6Te5", "space_group": "C2/m", "property": "electric field gradients and quadrupole couplings", "method": {"name": "r²SCAN+rVV10", "program": "dft", "known_error": "In our tests on 74 crystals, 83 quadrupole couplings of various elements lay typically 10% from the measured ones, and within 25% four times in five, though small ones can be far off."}, "notes": ["The gradients are for atoms at rest. Vzz is the tensor's principal value of largest size. A coupling is the size of eQVzz/h, for the isotope's tabulated quadrupole moment Q (Stone, IAEA, INDC(NDS)-0833, 2021). A site's number counts its element's sites in the structure's order.", "Spin–orbit coupling is left out, which can move the gradients at and beside Te. In our tests it moved some heavy elements' by next to nothing, and Bi's in Bi₂Se₃ by over half."], "caution": "The crystal's structure or ground state is in some doubt; see the notes after the results.", "structure": {"cell": {"a": 7.691, "b": 13.314, "c": 7.692, "beta": 109.52}, "sites": [["Ca", "4i", 0.2582, 0, 0.7465], ["Ca", "8j", 0.2432, 0.3382, 0.7445], ["Te", "2a", 0, 0, 0], ["Te", "4g", 0, 0.331, 0], ["Te", "4h", 0, 0.1664, 0.5]], "relaxed_in": "r²SCAN+rVV10", "starting_structure": "a calculated one from the Alexandria database"}, "values": {"sites": {"Ca1": {"Vzz_1e21_V_per_m2": 1.11, "asymmetry": 0.04, "Vzz_axis": "towards a neighbouring Te", "isotope": "43Ca", "quadrupole_coupling_size_MHz": 1.09, "highest_NQR_line_MHz": 0.234}, "Ca2": {"Vzz_1e21_V_per_m2": 1.09, "asymmetry": 0.03, "Vzz_axis": "towards a neighbouring Te", "isotope": "43Ca", "quadrupole_coupling_size_MHz": 1.07, "highest_NQR_line_MHz": 0.23}, "Te1": {"Vzz_1e21_V_per_m2": -3.84, "asymmetry": 0.74}, "Te2": {"Vzz_1e21_V_per_m2": -2.57, "asymmetry": 0.76}, "Te3": {"Vzz_1e21_V_per_m2": -3.5, "asymmetry": 0.0}}}, "ground_state": {"method": "r²SCAN+rVV10", "program": "dft", "energy_above_hull_meV_per_atom": 68, "magnetic_order": "none"}, "notes_on_the_results": {"notes": ["The remaining notes are on the crystal's structure and ground state.", "In r²SCAN+rVV10, a gap as narrow as this crystal's is often half the real one, or less."]}, "run_times": {"this_property": ["r²SCAN+rVV10 single point with electric field gradients (11 atoms, 96 k-points): 10 s on 16 vCPUs (AMD EPYC)."]}}